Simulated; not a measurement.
{"formula": "BaWO4", "space_group": "I4_1/a", "property": "an insulator's quasiparticle gap, as photoemission measures it", "method": {"name": "G₀W₀, starting from the crystal as relaxed in r²SCAN", "program": "dft", "settings": {"start": "PBE"}, "as_run": ["G₀W₀ from PBE, by the DFT code, on the structure that r²SCAN relaxed in the DFT code, with the screening's full dependence on frequency and without spin–orbit coupling or phonons."], "by_quantity": ["band gap, least direct gap: G₀W₀ from PBE"], "in_general": "One step of many-body perturbation theory corrects a starting functional's band edges for screened exchange and correlation. Excitons, phonons and spin–orbit coupling, which usually lower absorption edges, are left out. Started from r²SCAN it averaged 0.1 eV above 24 simple solids' measured gaps, and started from HSE06 0.3, scattering by 0.2. From r²SCAN, shallow filled d levels left gaps too narrow, by 1.4 eV in CuCl and 0.5 in ZnO, probably partly because our basis is incomplete. The DFT code calculates the quasiparticle levels. Our own scripts extrapolate them in plane waves and k-points, interpolate the corrections onto the crystal's denser bands, and for heavy atoms may estimate spin–orbit coupling from its effect in r²SCAN.", "caveats": ["One step of GW depends on its start. From PBE it usually leaves gaps too narrow, most with shallow filled d levels, or where it more than doubles PBE's gap."]}, "notes": ["G₀W₀ from PBE, by the DFT code, on the structure that r²SCAN relaxed in the DFT code, with the screening's full dependence on frequency and without spin–orbit coupling or phonons."], "values": {"band_gap_by_G₀W₀_from_PBE_in_eV": 7.12, "least_direct_gap_by_G₀W₀_from_PBE_in_eV": 7.18, "excess_of_the_least_direct_gap_over_the_band_gap_by_G₀W₀_from_PBE_in_eV": 0.06}, "structure": {"origin_choice": 2, "cell": {"a": 5.644, "c": 12.687}, "sites": [["Ba", "4a", 0, 0.25, 0.125], ["W", "4b", 0, 0.25, 0.625], ["O", "16f", 0.125, 0.0196, 0.7036]], "relaxed_in": "r²SCAN", "starting_structure": "a calculated one from the Materials Project"}, "notes_on_the_results": {"notes": ["Band gap by G₀W₀: 7.12 eV, indirect, from Γ to the zone-boundary point k = (0, 0, 1). The least direct gap is 7.18 eV, at Γ. Here k is in the reciprocal axes of the conventional cell.", "In PBE, G₀W₀'s two edge states lie 4.82 eV apart. With bare exact exchange in place of PBE's exchange and correlation they would lie 15.2 eV apart, so screening takes back 8.1 eV. The quasiparticles' weights Z are 0.76 at the top and 0.81 at the bottom.", "Convergence: 32 k-points, with the screening and the empty bands cut off at 100 eV, give an unconverged 6.93 eV. Extrapolating the mesh, from 16 and 32 points, changes that by 0.00 eV. Extrapolating the basis, by runs with harder PAW files and cutoffs of up to 260 eV on a coarser mesh, and by a remainder that is fitted to higher cutoffs in small cells, changes it by +0.19 eV. The numerical error is about ±0.07 eV, mostly from the basis.", "Spin–orbit coupling narrows r²SCAN's gap by 0.05 eV."], "on_the_method": {"caveats": ["The numerical error is about ±0.07 eV, mostly from the basis."], "uncertainty_of_the_calculation": {"band gap": "0.07 eV"}}}, "run_times": {"this_calculation": ["G₀W₀@PBE quasiparticle energies with their ground state, 5 runs (12 atoms): from 83 s (4 k-points, 507 bands, 100 eV screening cutoff) to 9.6 min (32 k-points, 507 bands, 100 eV screening cutoff) on 4 vCPUs (Intel Xeon), summing to 24 min.", "G₀W₀@PBE quasiparticle energies with their ground state (12 atoms, 4 k-points, 1,986 bands, 260 eV screening cutoff): 3.5 min on 16 vCPUs (AMD EPYC).", "r²SCAN+SOC single point with band energies (12 atoms, 4×4×4 k-mesh, with a search for the band edges over many further k-points): 2.1 min on 16 vCPUs (Intel Xeon).", "r²SCAN single point with band energies (12 atoms, 4×4×4 k-mesh, bands at 1 k-point): 11 s on 4 vCPUs (Intel Xeon).", "Together these used 3.1 vCPU-hours."]}}